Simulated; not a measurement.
{"formula": "Fe13O15", "space_group": "P-1", "property": "Bader charges", "method": {"name": "r²SCAN+U (U = 2.5 eV on Fe), with Bader's analysis of the density", "program": "our DFT code", "known_error": "In our tests on over 100 crystals, our DFT code's and VASP's mean charges of an element differed by 0.01 e in the median, and by about 0.3 e at most, in perchlorates, where our DFT code's match a calculation with all the electrons."}, "notes": ["Sites are numbered by element in the order of the structure's list, and are given only where an element's atoms differ by 0.05 e or more.", "A Bader charge is not an oxidation state: in a salt it's usually smaller, and in an alloy it also counts how the atoms share the space.", "Our own script averages the atoms' charges, and gives any maximum of the density on a bond between two like atoms of a non-metal or metalloid to those atoms.", "The remaining notes are on the crystal's structure and ground state.", "In our tests on oxides, the gap in r²SCAN with a U missed measured ones by 0.5 eV on average, and was about as often too wide as too narrow.", "r²SCAN+U can choose the wrong magnetic order, or give one to a crystal that really has none."], "caution": "The crystal's structure or ground state is in some doubt; see the notes after the results.", "values": {"mean_charges_e": {"Fe": 1.57, "O": -1.36}, "charges_of_unlike_sites_e": {"Fe1": 1.45, "Fe2": 1.84, "Fe3": 1.87, "Fe4": 1.44, "Fe5": 1.46, "Fe6": 1.45, "Fe7": 1.45, "O1": -1.28, "O2": -1.35, "O3": -1.38, "O4": -1.34, "O5": -1.38, "O6": -1.37, "O7": -1.4, "O8": -1.37}, "mean_basin_volumes_Å3": {"Fe": 8.8, "O": 12.1}}, "structure": {"cell": {"a": 5.225, "b": 6.834, "c": 9.097, "alpha": 72.24, "beta": 72.92, "gamma": 82.66}, "sites": [["Fe", "1a", 0, 0, 0], ["Fe", "2i", 0.1073, 0.771, 0.4734], ["Fe", "2i", 0.2107, 0.2015, 0.2039], ["Fe", "2i", 0.2467, 0.6042, 0.9423], ["Fe", "2i", 0.3257, 0.012, 0.6663], ["Fe", "2i", 0.4085, 0.4069, 0.3966], ["Fe", "2i", 0.4651, 0.7867, 0.1414], ["O", "1g", 0, 0.5, 0.5], ["O", "2i", 0.0979, 0.909, 0.2399], ["O", "2i", 0.1361, 0.2811, 0.9864], ["O", "2i", 0.1789, 0.7352, 0.691], ["O", "2i", 0.252, 0.103, 0.4307], ["O", "2i", 0.3739, 0.4729, 0.1688], ["O", "2i", 0.4066, 0.9023, 0.8983], ["O", "2i", 0.4983, 0.2875, 0.6132]], "relaxed_in": "r²SCAN+U (U = 2.5 eV on Fe)", "starting_structure": "a calculated one from the Materials Project"}, "ground_state": {"method": "r²SCAN+U", "program": "our DFT code", "energy_above_hull_meV_per_atom": 51, "magnetic_order": "antiferromagnetic"}, "notes_on_the_results": {"notes": ["The remaining notes are on the crystal's structure and ground state.", "The lowest calculated mixture of competing phases rests on the fitted energy of Fe, with which that metal's compounds are usually off by 0.1 eV for each of its atoms, and seldom by over 0.3. Alloys and other metal-rich compounds of Fe are left out in r²SCAN+U, and one of them might lower the mixture."]}, "run_times": {"this_property": ["Our DFT code, r²SCAN+U single point with Bader charges (56 atoms, 72 k-points, spin-polarised): 9.5 min on 16 vCPUs (AMD EPYC)."]}}